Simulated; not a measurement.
{"formula": "Sr3Zn3Si2", "space_group": "Cmcm", "property": "optical response and colour of a metal", "method": {"name": "r²SCAN", "program": "dft", "known_error": "In our tests on 21 metals, its reflectance near 633 nm missed the measured one by 4 percentage points in the median, but by 19 to 28 in copper, TiN and AuAl₂, and in an earlier test by 38 in VN."}, "notes": ["The spectrum is that of independent particles, without local fields or spin–orbit coupling. The free electrons' damping isn't calculated, but taken as 0.1 eV. The transitions between bands are smeared by 0.1 eV, and their lifetimes, which would smooth peaks and dips, are left out.", "A reflectance is a flat surface's at normal incidence, and the colour is that of its mirror reflection in daylight. They and ε are means over polarisations. The film is free-standing and has that mean ε, and the sunlight is AM1.5G. The sphere is far smaller than the wavelength, and a value for a range is a mean over photon energy.", "The lowest plasmon is taken as the first energy at which ε₁ rises through zero with an ε₂ under 2, or under 5 if that zero is sharp. The strongest peak of energy loss can lie far higher. Over 8 eV ε₁ often grazes zero, so the plasmon can be many eV wide, and another zero could have counted. Its energy hasn't been tested against measurement."], "structure": {"cell": {"a": 4.263, "b": 11.81, "c": 16.341}, "sites": [["Sr", "4c", 0, 0.0506, 0.25], ["Sr", "8f", 0, 0.349, 0.0901], ["Zn", "4c", 0, 0.7594, 0.25], ["Zn", "8f", 0, 0.0718, 0.0582], ["Si", "8f", 0, 0.3608, 0.6148]], "relaxed_in": "r²SCAN", "starting_structure": "a calculated one from the Alexandria database"}, "values": {"unscreened_plasma_energy_of_free_electrons_eV": 2.15, "least_unscreened_plasma_energy_over_polarisations_eV": 1.74, "polarisation_of_plasmon_and_onset": "along a", "lowest_plasmon_eV": 11.41, "interband_onset_eV": null, "reflectance_percent": {"450 nm": 42, "550 nm": 49, "633 nm": 49, "650 nm": 49}, "permittivity_at_633_nm": {"ε1": 1.6, "ε2": 17}, "interband_ε2": {"0.5 eV": 27, "0.75 eV": 21, "1 eV": 17, "1.25 eV": 20, "1.5 eV": 16, "2 eV": 17, "3 eV": 8.9, "5 eV": 5.6}, "colour_CIELAB": {"L*": 75, "a*": -1, "b*": 6, "C*": 6}, "sunlight_absorbed_by_an_opaque_piece_percent": 52, "daylight_through_a_10_nm_film_percent": 31, "width_of_hyperbolic_range_eV": 0.0, "absorption_of_a_small_sphere_in_water_um2_per_um3": {"400 to 700 nm": 21, "700 to 1350 nm": 6.1}, "mean_interband_ε2_from_800_to_2500_nm": 20}, "ground_state": {"method": "r²SCAN", "program": "dft", "energy_above_hull_meV_per_atom": 56, "magnetic_order": "none"}, "notes_on_the_results": {"notes": ["The free electrons' plasma energy is 2.15 eV (2.8 along a, 1.8 along b and 1.7 along c). The plasmon is given for light polarised along a, where the crystal conducts best. That polarisation's ε₁ first rises through zero at 0.83 eV, but with an ε₂ of 14 that is too damped to count as a plasmon. The lowest zero that is sharp, or has little loss, is the plasmon at 11.41 eV.", "For light polarised along a, the ε₂ of the transitions between bands is already over 1 at 0.3 eV, the lowest energy that is looked at, so no onset is given. A clear window, in which it stays under 1 just above the plasmon, is looked for only where the plasmon lies under 5 eV.", "At 633 nm, depending on the polarisation, it reflects 55% along a, 47% along b and 46% along c, a contrast of 9 points.", "The absorption of a small sphere of it in water has no strong, clear peak between 0.5 and 5 eV, but rises to 84 μm² per μm³ by 5 eV. The sphere's plasmon needs ε₁ near −3.5 and a small ε₂.", "From 3.58 eV to 5.28 eV, ε₁ is negative for one polarisation and positive for another, and that is the widest of several such stretches. But to count as hyperbolic it has to be larger in size than ε₂ in both, and no such range is 0.05 eV wide. Within that stretch it comes nearest at 4.52 eV, where ε is −2.6 + 6.0i along a, 2.2 + 5.6i along b and −2.2 + 7.3i along c."]}, "run_times": {"this_property": ["r²SCAN single point with independent-particle optics (16 atoms, 160 k-points, 40-point k-mesh for the optics, 219 bands, k·p interpolation between the k-points): 52 s on 16 vCPUs (AMD EPYC)."]}}